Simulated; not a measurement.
{"formula": "CaTe", "space_group": "Fm-3m", "property": "relaxed structure and ground state", "method": {"name": "PBEsol", "program": "VASP 6.6.1", "in_general": "The crystal is relaxed with density functional theory in VASP, a plane-wave PAW code, using PBEsol, a GGA functional, with spin. DFT starts from a learned potential's guess (PET-MAD or PET-OMat) where that lies near the starting structure, and from the starting structure too where the guess goes far. A few collinear magnetic orders are tried wherever a moment survives, and the relaxation keeps the starting symmetry unless such an order lowers it. All this is at 0 K, for perfectly ordered crystals, without zero-point energy, spin–orbit coupling, a Hubbard U or long-range dispersion forces. VASP gives the energies, forces and stresses, and our own optimiser moves the atoms and the cell, with the stress corrected for the finite cutoff.", "caveats": ["Spin–orbit coupling, which is left out, may narrow this gap. In our tests on 257 tellurides, pooled over methods from PBE and r²SCAN to hybrids and G₀W₀, it took 0.2 eV off the gap in the median, and up to 0.6."]}, "values": {"volume_Å3_per_atom": 31.23, "density_g_per_cm3": 4.46, "formation_energy_eV_per_atom": -1.658, "band_gap_eV": 1.35, "least_direct_gap_eV": 2.5, "magnetic_order": "none"}, "structure": {"cell": {"a": 6.298}, "sites": [["Ca", "4a", 0, 0, 0], ["Te", "4b", 0.5, 0.5, 0.5]], "relaxed_in": "PBEsol", "starting_structure": "a measured one from the Crystallography Open Database", "before_relaxation": {"space_group": "Fm-3m", "cell": {"a": 6.345}, "sites": [["Ca", "4a", 0, 0, 0], ["Te", "4b", 0.5, 0.5, 0.5]]}}, "measured": ["Measured at an unlisted temperature: a = 6.345 Å (Wyckoff, Crystal Structures, volume 1, 1963; COD 9008608). The relaxed volume is 2.2% smaller."], "notes_on_the_results": {"notes": ["Relaxed CaTe: space group Fm-3m, 2 atoms in the primitive cell, 31.23 Å³ per atom, 4.46 g/cm³", "Neighbours: Ca has 6 Te at 3.15 Å [CaTe₆ octahedron]. Te has 6 Ca at 3.15 Å.", "Formation energy: −1.658 eV per atom, from fcc Ca (space group Fm-3m) and trigonal Te (space group P3_121).", "Magnetism: no moments survive from a start with parallel spins.", "Band gap (PBEsol): 1.35 eV, indirect, from Γ to X. The least direct gap is 2.50 eV, at X. Spin–orbit coupling, which is left out, may narrow this gap. In our tests on 257 tellurides, pooled over methods from PBE and r²SCAN to hybrids and G₀W₀, it took 0.2 eV off the gap in the median, and up to 0.6."]}, "run_times": {"this_calculation": ["VASP, PBEsol single point, 2 runs (2 atoms): 6 s (7×7×7 k-mesh) and 7 s (4×4×4 k-mesh, spin-polarised, light settings) on 16 vCPUs.", "The learned potential PET-OMat, finite-difference Hessian to precondition DFT's relaxation (2 atoms): 10 s on 4 vCPUs (Intel Xeon).", "VASP, PBEsol relaxation (2 atoms, 4×4×4 k-mesh, 3 steps): 11 s on 16 vCPUs (Intel Xeon).", "VASP, PBEsol single point with band energies (2 atoms, 5×5×5 k-mesh, bands at 91 k-points): 21 s on 16 vCPUs (AMD EPYC).", "Together these used 13 vCPU-minutes."]}}